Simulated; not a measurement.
{"material": "amorphous SiO₂/largely crystalline HfO₂ with an oxide layer of Sc, at 10.9×10¹⁴ cations/cm²", "family": "thinner and thicker dipole layers between amorphous silica and largely crystalline hafnia", "design": {"dopant": "Sc", "codopant": null, "share": 50, "cations": 12}, "added_cations_1e14_per_cm2": {"Sc": 10.88}, "method": "Learned potentials made this structure. NEP89 quenched the two films, and PET-MAD relaxed them, and then, with every mass set to 25 u, melted the middle of the stack at 5000 K, held it at 3200 K for 4.5 ps, cooled it to 1400 K in 9 ps and then to 100 K, and relaxed it. r²SCAN at 500 eV (PAW, Γ point, dipole correction) then relaxed it for up to 12 steps, towards 0.12 eV/Å. Atoms tagged 0 stayed where the potentials put them, and those tagged 2 moved as one body. The undoped stacks' and crystalline oxides' values were calculated beforehand in the DFT code, with the same PAW files. A threshold shift is the vacuum step of a blank, which is the same stack with a layer of HfO₂, less this stack's. The blank's layer has as many cations as this one. What HSE06 adds to the blank is taken from a blank with eight. No cell was tested for whether bonds still join the silica to the hafnia.", "check_against_measurements": "At this dose the method failed its check. With La, Al and Y, mean shifts from the blank were 0.37 V off, where predicting no shift gives 0.29, though the three came out in the measured order. From the stack with no layer, which wasn't the check's zero, they were 0.20 V off. The measured values were interpolated or scaled from other doses, and the other elements and quantities are unchecked at this one. Measured with Sc alone, in other stacks: −0.05 V for a whole film of its oxide, with fixed charge taken out (Adachi et al., ECS Transactions 11(4), 157, 2007).", "limits": "There is no silicon channel, gate metal or fixed charge, and the layer was put at the interface by hand. The potentials have no explicit long-range electrostatics. PET-MAD's energies favour large dipoles more than r²SCAN's do, so it probably exaggerates differences between layers. The slab's free faces can set its gap. The melt's height is fixed by an assumed volume for each oxide, which the added thickness mostly repeats.", "note": "This is one small glass. Its step scatters from glass to glass by 0.6 to 1.2 V, depending on the layer, so only the mean of many is a prediction. A state's shares are as the DFT code divides it among the atoms, and another division would give other shares.", "zero_of_the_shifts": "The blank only adds HfO₂ to HfO₂, which should shift nothing, yet its vacuum step lies 0.41 ± 0.05 V from that of the stack with no layer, for an unknown cause. So the zero of these shifts is unsure by about that much, and those from the blank were mostly more negative than the measured ones. This layer's mean shift is negative from the blank and positive from the stack with no layer, so the calculation doesn't show which way it moves a threshold.", "threshold_shift_of_all_cells_V": {"mean": -0.152, "standard_error": 0.078, "cells": 127, "mean_from_the_stack_with_no_layer": 0.263}, "r2SCAN": {"vacuum_step_hafnia_less_silica_eV": -1.792, "slab_gap_eV": 3.956, "highest_filled_state_shares": {"O": 0.94, "Si": 0.01, "Hf": 0.0, "Sc": 0.05}, "lowest_empty_state_shares": {"O": 0.38, "Si": 0.0, "Hf": 0.34, "Sc": 0.27}, "threshold_shift_V": -0.191, "largest_force_left_eV_per_angstrom": 0.324, "dopants": {"Sc": {"effective_coordination_number": 4.77, "oxygen_bond_angstrom": 2.071, "share_of_its_oxygens_on_Si": 0.51, "share_of_its_oxygens_on_Hf": 0.49}}, "Si_O_Si_bridges": 37, "oxygens_on_one_Si": 22, "O_O_bonds": 0}, "structure_from_the_learned_potentials": {"cell_angstrom": [10.5, 10.5, 30.0], "elements": "O Si O O O O O O O O O O O Si Si Si O O Si Si O O O O Si Si O Si Si O Si O Si O O O O Si O Si Si O O O Si O O O O O Si O O O O O O O Si O Si O Si O O Si Si Si Si O O O Hf O O Hf Hf O O O O O O O O O O O O Hf O O O Hf O Hf O O O O O O Hf O Hf O O Hf Hf Hf O O Hf O O O Hf Hf O O O O Hf O Hf Hf O Hf O Hf O Hf O O Hf Hf O O O Hf O O O Hf O Sc Sc O O Sc O O O Sc O O Sc O Sc O O Sc O O Sc O Sc Sc Sc Sc O O O O", "tags": "011001110001000011001101111100011001001110000010100101100001111000110011111211222221112122211112112122211122112122221122112121221122211222111212111111111111111111111111111111", "positions_angstrom": [[9.02, 7.674, 6.212], [9.955, 7.847, 11.5], [3.247, 7.16, 11.098], [6.569, 7.898, 8.822], [5.704, 0.952, 7.864], [3.081, 6.044, 16.097], [5.638, 1.176, 18.906], [2.419, 1.846, 9.749], [7.184, 9.766, 6.274], [5.627, 4.313, 5.646], [6.888, 3.154, 7.531], [0.694, 1.371, 14.51], [9.786, 10.264, 6.172], [10.114, 6.482, 6.55], [3.222, 9.884, 6.492], [6.782, 3.162, 5.903], [10.207, 9.444, 11.476], [2.108, 9.501, 12.764], [4.653, 4.762, 6.912], [9.652, 3.538, 6.187], [5.633, 6.205, 10.502], [0.789, 7.103, 10.861], [3.261, 10.345, 8.044], [5.588, 2.544, 9.954], [7.224, 9.276, 14.771], [2.105, 6.509, 10.042], [1.948, 9.797, 10.248], [2.887, 7.602, 15.702], [9.175, 4.836, 8.809], [6.327, 1.685, 5.412], [5.993, 0.391, 6.34], [7.196, 9.834, 10.484], [1.154, 10.138, 11.619], [0.166, 2.249, 6.045], [3.303, 5.57, 6.488], [7.876, 5.219, 12.872], [5.41, 5.811, 7.878], [2.508, 6.942, 6.904], [5.353, 0.629, 11.971], [5.797, 2.278, 11.582], [7.831, 8.682, 9.529], [2.224, 7.022, 8.497], [3.272, 8.268, 6.412], [9.987, 6.098, 8.142], [8.67, 9.215, 6.703], [1.891, 0.118, 5.871], [8.64, 7.667, 10.555], [4.352, 3.371, 7.749], [7.276, 9.764, 13.189], [10.084, 5.055, 5.74], [0.534, 0.724, 6.575], [9.797, 4.26, 10.186], [1.067, 7.062, 6.193], [0.794, 1.192, 11.83], [7.371, 2.363, 11.825], [8.748, 9.251, 8.324], [8.274, 3.358, 5.331], [9.363, 3.619, 7.77], [5.638, 2.512, 8.337], [2.379, 2.828, 12.808], [6.366, 9.831, 11.858], [10.123, 7.441, 13.066], [0.912, 2.184, 13.179], [4.597, 10.316, 5.772], [0.81, 0.624, 8.204], [6.348, 6.304, 9.078], [9.124, 5.174, 17.25], [4.788, 6.97, 11.633], [2.168, 0.381, 9.094], [7.698, 5.417, 9.073], [9.448, 6.06, 15.955], [2.184, 4.925, 10.116], [8.956, 10.206, 20.542], [0.241, 6.18, 20.609], [7.144, 8.89, 20.959], [1.967, 0.798, 24.236], [1.948, 10.11, 20.592], [5.543, 6.371, 18.523], [3.716, 7.196, 24.668], [3.716, 10.003, 24.609], [7.214, 10.005, 24.616], [7.218, 1.947, 24.667], [3.716, 4.754, 24.614], [3.557, 0.883, 20.428], [7.232, 6.175, 20.607], [8.742, 1.048, 18.826], [8.956, 4.801, 22.66], [3.726, 6.153, 20.537], [8.965, 7.522, 22.853], [8.965, 0.8, 24.239], [5.465, 10.049, 22.655], [3.311, 1.178, 17.634], [3.881, 3.985, 17.646], [5.407, 10.236, 20.506], [0.12, 8.929, 21.001], [1.966, 6.048, 24.241], [5.403, 8.995, 18.873], [2.332, 5.513, 13.268], [8.955, 10.049, 22.655], [7.218, 0.885, 20.94], [7.214, 4.756, 24.622], [5.465, 4.8, 22.659], [5.467, 0.799, 24.24], [8.603, 9.71, 15.556], [5.468, 5.091, 20.565], [3.782, 8.893, 20.996], [3.716, 1.944, 24.666], [0.217, 3.385, 23.141], [3.646, 4.216, 13.816], [1.933, 4.979, 20.463], [1.964, 4.796, 22.658], [7.171, 3.658, 21.098], [3.718, 8.634, 23.138], [1.967, 2.27, 22.849], [5.466, 7.521, 22.855], [1.964, 10.045, 22.653], [2.051, 4.66, 17.104], [9.033, 5.072, 20.565], [0.214, 10.004, 24.606], [0.217, 7.196, 24.666], [3.802, 3.634, 20.89], [0.226, 3.657, 20.954], [0.217, 8.633, 23.137], [10.454, 8.496, 17.125], [7.216, 3.39, 23.143], [0.033, 2.432, 18.974], [7.218, 7.198, 24.669], [3.717, 3.385, 23.14], [8.851, 3.558, 19.215], [7.252, 2.302, 19.561], [0.218, 1.945, 24.665], [8.965, 6.05, 24.244], [5.468, 2.272, 22.854], [3.482, 8.425, 16.976], [5.642, 4.863, 17.194], [5.467, 6.049, 24.244], [8.966, 2.273, 22.852], [0.215, 4.754, 24.612], [5.789, 3.709, 19.014], [3.937, 2.433, 19.077], [0.35, 0.884, 20.286], [1.966, 7.519, 22.851], [1.917, 6.106, 18.635], [7.216, 8.639, 23.14], [5.351, 4.722, 15.214], [3.66, 7.667, 19.108], [0.231, 7.655, 19.036], [0.438, 1.22, 17.381], [1.367, 7.724, 15.095], [1.791, 7.319, 13.103], [4.916, 3.225, 12.538], [1.947, 8.79, 19.142], [3.361, 0.232, 15.248], [6.629, 5.903, 14.054], [7.622, 4.546, 17.025], [5.306, 8.542, 11.953], [9.806, 7.797, 15.263], [7.356, 7.655, 14.776], [4.497, 10.178, 16.931], [9.034, 6.17, 18.603], [5.869, 9.882, 15.424], [1.98, 1.493, 16.009], [1.907, 3.373, 18.982], [3.674, 8.016, 14.322], [9.538, 10.193, 17.295], [8.812, 8.928, 18.982], [8.687, 3.817, 11.891], [1.482, 3.241, 10.764], [3.915, 9.856, 13.661], [7.137, 7.702, 19.292], [10.477, 4.184, 17.387], [2.484, 3.423, 15.488], [10.423, 3.345, 12.684], [4.934, 6.066, 12.943]]}, "structure_after_r2SCAN": {"cell_angstrom": [10.5, 10.5, 30.0], "elements": "O Si O O O O O O O O O O O Si Si Si O O Si Si O O O O Si Si O Si Si O Si O Si O O O O Si O Si Si O O O Si O O O O O Si O O O O O O O Si O Si O Si O O Si Si Si Si O O O Hf O O Hf Hf O O O O O O O O O O O O Hf O O O Hf O Hf O O O O O O Hf O Hf O O Hf Hf Hf O O Hf O O O Hf Hf O O O O Hf O Hf Hf O Hf O Hf O Hf O O Hf Hf O O O Hf O O O Hf O Sc Sc O O Sc O O O Sc O O Sc O Sc O O Sc O O Sc O Sc Sc Sc Sc O O O O", "tags": "011001110001000011001101111100011001001110000010100101100001111000110011111211222221112122211112112122211122112122221122112121221122211222111212111111111111111111111111111111", "positions_angstrom": [[9.02, 7.674, 6.212], [9.907, 7.911, 11.424], [3.177, 7.157, 11.077], [6.569, 7.898, 8.822], [5.704, 0.952, 7.864], [3.381, 6.293, 16.101], [5.22, 1.487, 18.471], [2.485, 1.835, 9.724], [7.184, 9.766, 6.274], [5.627, 4.313, 5.646], [6.888, 3.154, 7.531], [0.534, 1.247, 14.287], [9.786, 10.264, 6.172], [10.114, 6.482, 6.55], [3.222, 9.884, 6.492], [6.782, 3.162, 5.903], [10.087, 9.51, 11.322], [1.897, 9.709, 12.758], [4.653, 4.762, 6.912], [9.652, 3.538, 6.187], [5.575, 6.152, 10.467], [0.733, 7.142, 10.81], [3.261, 10.345, 8.044], [5.595, 2.526, 9.935], [6.816, 9.201, 14.662], [2.054, 6.51, 10.024], [1.886, 9.839, 10.262], [2.883, 7.757, 15.575], [9.175, 4.836, 8.809], [6.327, 1.685, 5.412], [5.993, 0.391, 6.34], [7.143, 9.876, 10.427], [0.988, 10.269, 11.547], [0.166, 2.249, 6.045], [3.303, 5.57, 6.488], [7.724, 5.41, 12.72], [5.41, 5.811, 7.878], [2.508, 6.942, 6.904], [5.25, 0.585, 11.914], [5.673, 2.24, 11.551], [7.803, 8.708, 9.514], [2.224, 7.022, 8.497], [3.272, 8.268, 6.412], [9.987, 6.098, 8.142], [8.67, 9.215, 6.703], [1.891, 0.118, 5.871], [8.575, 7.668, 10.538], [4.352, 3.371, 7.749], [7.121, 9.604, 13.094], [10.084, 5.055, 5.74], [0.534, 0.724, 6.575], [9.773, 4.236, 10.194], [1.067, 7.062, 6.193], [0.51, 1.33, 11.619], [7.2, 2.424, 11.944], [8.748, 9.251, 8.324], [8.274, 3.358, 5.331], [9.363, 3.619, 7.77], [5.638, 2.512, 8.337], [2.027, 2.939, 12.626], [6.246, 9.767, 11.757], [10.11, 7.615, 13.004], [0.593, 2.237, 13.051], [4.597, 10.316, 5.772], [0.81, 0.624, 8.204], [6.348, 6.304, 9.078], [8.685, 5.595, 16.872], [4.726, 6.926, 11.592], [2.168, 0.381, 9.094], [7.698, 5.417, 9.073], [9.085, 6.506, 15.616], [2.138, 4.928, 10.074], [8.576, 10.538, 20.161], [-0.158, 6.507, 20.23], [6.808, 9.218, 20.581], [1.577, 1.119, 23.85], [1.585, 10.492, 20.213], [5.15, 6.683, 18.357], [3.326, 7.518, 24.282], [3.326, 10.325, 24.223], [6.824, 10.326, 24.23], [6.828, 2.268, 24.281], [3.326, 5.075, 24.228], [3.238, 1.217, 20.194], [6.868, 6.512, 20.309], [8.332, 1.378, 18.464], [8.566, 5.122, 22.274], [3.302, 6.459, 20.232], [8.575, 7.843, 22.467], [8.575, 1.121, 23.853], [5.075, 10.37, 22.269], [2.782, 1.345, 17.523], [3.415, 4.206, 17.35], [5.051, 10.556, 20.156], [-0.259, 9.276, 20.621], [1.576, 6.37, 23.855], [5.102, 9.338, 18.53], [2.183, 5.619, 13.158], [8.565, 10.37, 22.268], [6.815, 1.226, 20.551], [6.824, 5.077, 24.236], [5.075, 5.121, 22.273], [5.077, 1.12, 23.854], [8.224, 9.611, 15.409], [5.095, 5.436, 20.181], [3.448, 9.206, 20.623], [3.326, 2.266, 24.28], [-0.173, 3.706, 22.755], [3.454, 4.236, 13.593], [1.536, 5.324, 20.091], [1.574, 5.117, 22.272], [6.777, 3.975, 20.704], [3.328, 8.955, 22.752], [1.577, 2.591, 22.463], [5.076, 7.842, 22.469], [1.574, 10.366, 22.267], [1.663, 5.032, 16.748], [8.628, 5.397, 20.181], [-0.176, 10.325, 24.22], [-0.173, 7.518, 24.28], [3.386, 3.949, 20.515], [-0.211, 3.977, 20.565], [-0.173, 8.954, 22.75], [10.346, 8.974, 16.834], [6.826, 3.711, 22.757], [-0.406, 2.811, 18.57], [6.828, 7.519, 24.283], [3.327, 3.706, 22.754], [8.393, 3.925, 18.768], [6.836, 2.634, 19.161], [-0.172, 2.266, 24.279], [8.575, 6.372, 23.858], [5.078, 2.593, 22.468], [3.242, 8.787, 16.759], [5.062, 5.217, 16.849], [5.077, 6.371, 23.858], [8.576, 2.594, 22.466], [-0.175, 5.076, 24.226], [5.389, 4.044, 18.622], [3.516, 2.735, 18.781], [-0.022, 1.221, 19.861], [1.576, 7.84, 22.465], [1.551, 6.471, 18.265], [6.826, 8.96, 22.754], [5.022, 4.483, 14.979], [3.334, 7.993, 18.826], [-0.093, 8.031, 18.718], [-0.023, 1.627, 17.003], [1.328, 7.441, 15.157], [1.774, 7.428, 12.996], [4.623, 3.119, 12.373], [1.617, 9.108, 18.852], [3.251, 0.694, 15.061], [6.54, 5.767, 14.12], [7.152, 5.092, 16.507], [5.216, 8.494, 11.778], [9.854, 8.122, 15.063], [6.527, 7.637, 14.814], [4.251, 10.562, 16.772], [8.583, 6.544, 18.254], [5.542, 10.077, 15.17], [1.669, 1.753, 15.811], [1.454, 3.756, 18.589], [3.477, 8.238, 14.143], [9.172, 10.512, 16.961], [8.492, 9.259, 18.596], [8.5, 3.904, 11.859], [1.419, 3.21, 10.579], [3.791, 10.148, 13.579], [6.794, 7.992, 18.924], [10.05, 4.612, 17.022], [2.059, 3.695, 15.251], [9.979, 3.349, 12.954], [4.818, 6.021, 12.906]]}, "run_times": ["melt and quench of 2 cells with the learned potential PET-MAD, 64 runs (174 atoms): 2,165 to 7,647 s each on 4 vCPUs (AMD EPYC, Intel Xeon).", "r²SCAN relaxation, 128 runs (174 atoms): 92 to 1,336 s each on 16 vCPUs (AMD EPYC, Intel Xeon).", "HSE06 single point, 4 runs (174 atoms): 486 to 856 s each on 16 vCPUs (AMD EPYC, Intel Xeon)."]}